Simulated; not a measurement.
{"formula": "ZnTi2O2(PO4)2", "space_group": "Fdd2", "property": "spontaneous polarisation and its reversal", "method": {"name": "r²SCAN, by the Berry phase along a path from a relaxed non-polar structure, at 0 K", "program": "The DFT code, with our own scripts for that structure, the path, the branch and the barrier", "known_error": "In our tests on 22 ferroelectric phases, the polarisation at 0 K was typically 28% from the one measured at finite temperature and usually too high, by half or more in all five with barriers under 5 meV per atom. At worst it was 6.6 times the measured one in SrBi₂Ta₂O₉ and 3.5 times in Sn₂P₂S₆, or 1.9 and 2.3 times other published values, which we took up only after seeing those misses. No measurement tests the barrier or the field."}, "notes": ["The polarisation is the change from the reference, a non-polar structure halfway to the reversed crystal, on the one branch that the Berry phase follows over 7 points of a path from there to the crystal, which are interpolated and not relaxed. It is the charge that this route carries, and one that moves other atoms, or turns whole molecules, can give another size or the opposite sign.", "The reference was relaxed with its symmetry held, and is given with its own axes, origin and order of sites.", "The ideal field comes from the path's steepest slope of the energy against the polarisation, with the whole crystal turning over at once. Real crystals switch at far lower fields, by moving the walls between domains, if they don't break down first.", "Of six far references that were found, DFT was given only the two that a learned potential, PET-OMat, chose after relaxing each itself. No value here is the potential's.", "References were sought only in the crystal's primitive cell. An antipolar order that needs a larger cell wasn't tried, and could lie far lower, even below the crystal.", "The remaining notes are on the crystal's structure and ground state.", "In a wide-gap oxide of Ti, V, Nb, Ta, Mo or W, the gap in r²SCAN is typically 0 to 15% below the measured edge of absorption, by our tests."], "caution": "Some of these results are doubtful; see the notes after them.", "structure": {"cell": {"a": 11.137, "b": 17.217, "c": 7.413}, "sites": [["Zn", "8a", 0, 0, 0], ["Ti", "16b", 0.1215, 0.1589, 0.6018], ["P", "16b", 0.0135, 0.1861, 0.0148], ["O", "16b", 0.0108, 0.1036, 0.486], ["O", "16b", 0.0166, 0.3895, 0.6187], ["O", "16b", 0.0293, 0.1642, 0.8162], ["O", "16b", 0.1007, 0.2599, 0.5187], ["O", "16b", 0.1167, 0.2321, 0.089]], "relaxed_in": "r²SCAN", "starting_structure": "a calculated one from the Alexandria database"}, "values": {"spontaneous_polarisation_μC_per_cm2": 12.6, "switching_barrier_upper_bound_meV_per_atom": 49.7, "polar_well_depth_upper_bound_meV_per_atom": 42.5, "ideal_switching_field_upper_bound_MV_per_cm": 131, "its_components_along_the_axes_μC_per_cm2": {"c": -12.6}, "quanta_between_branches_μC_per_cm2": {"c": 33.4}, "shifts_along_the_polarisation_Å": {"Zn": 0.04, "Ti": 0.21, "P": -0.07, "O1": 0.15, "O2": 0.44, "O3": 0.13, "O4": -0.35, "O5": -0.36}, "reference_band_gap_eV": 2.6, "reference_energy_above_the_crystal_meV_per_atom": 42.5, "reference_structure": {"space_group": "Fddd", "origin_choice": 2, "cell": {"a": 7.085, "b": 11.066, "c": 16.597}, "sites": [["Zn", "8a", 0.125, 0.125, 0.125], ["Ti", "16d", 0.5, 0.5, 0.5], ["P", "16g", 0.125, 0.125, 0.3353], ["O", "16g", 0.125, 0.125, 0.5447], ["O", "32h", 0.0467, 0.3618, 0.5306], ["O", "32h", 0.091, 0.013, 0.8597]]}}, "ground_state": {"method": "r²SCAN", "program": "dft", "energy_above_hull_meV_per_atom": 82, "magnetic_order": "none"}, "notes_on_the_results": {"notes": ["Those differ slightly, which adds to the error of any difference between the runs, and can by itself fail a check.", "The shifts of the crystal's sites run from the reference to the crystal, and are measured from the mean of the O atoms. The largest shift in any direction is 0.89 Å, of O.", "The path has a hump, 58% of the way from the crystal to the reference. It may be far smaller or absent on a better path, and another route could be easier. Without the hump, the barrier would be the reference's own height.", "The path has a gap at every point that was calculated.", "The search went on to far references, which take a large shear, or a shift of over 1.2 Å for some atom or 0.56 Å as a root mean square. Their paths' values are printed only for comparison, since a real crystal may well not switch by so long a route.", "A far one, in space group I222, lies 473 meV per atom above the crystal. Its unrelaxed path's barrier is 867 meV per atom, and it carries 12.6 μC/cm².", "A far one, in space group I2_12_12_1, lies 267 meV per atom above the crystal. Its unrelaxed path's barrier is 1283 meV per atom, and it carries 96.1 μC/cm²."]}, "run_times": {"this_property": ["r²SCAN relaxation, 5 runs (30 atoms): from 8 s (32 k-points, 2 steps) to 26 s (32 k-points, 13 steps) on 16 vCPUs (AMD EPYC), summing to 66 s.", "r²SCAN single point, 3 runs (30 atoms): from 13 s (135 k-points) to 14 s (144 k-points) on 16 vCPUs (AMD EPYC), summing to 41 s.", "r²SCAN single point with band energies, 3 runs (30 atoms): from 13 s (32 k-points, bands at 63 k-points) to 15 s (32 k-points, bands at 56 k-points) on 16 vCPUs (AMD EPYC), summing to 43 s.", "r²SCAN single point with band energies, 3 runs (30 atoms): from 15 s (32 k-points, bands at 4 k-points) to 20 s (32 k-points, bands at 8 k-points) on 4 vCPUs (AMD EPYC), summing to 51 s.", "r²SCAN single point with Berry-phase polarisation, 9 runs (30 atoms, 4×4×4 k-mesh): 23 to 32 s each on 4 vCPUs, summing to 4.2 min.", "r²SCAN single point with Berry-phase polarisation, 17 runs (30 atoms, 4×4×4 k-mesh): 10 to 15 s each on 16 vCPUs, summing to 3.4 min.", "The learned potential PET-OMat, screening of polarisation-switching paths (30 atoms, 6 paths): 55 s on 4 vCPUs (AMD EPYC).", "r²SCAN single point with Berry-phase polarisation (30 atoms, 4×4×4 k-mesh): 54 s on 16 vCPUs (AMD EPYC).", "Together these used 2.2 vCPU-hours."]}}